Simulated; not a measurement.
{"material": "amorphous SiO₂/largely crystalline HfO₂ with an oxide layer of 75% Al and 25% Sr", "family": "dipole layers between amorphous silica and largely crystalline hafnia", "design": {"dopant": "Al", "codopant": "Sr", "share": 25}, "added_cations_1e14_per_cm2": {"Al": 5.44, "Sr": 1.81}, "method": "Learned potentials made this structure. NEP89 quenched the two films, and PET-MAD relaxed them, and then, with every mass set to 25 u, melted the middle of the stack at 5000 K, held it at 3200 K for 4.5 ps, cooled it to 1400 K in 9 ps and then to 100 K, and relaxed it. r²SCAN at 500 eV (PAW, Γ point, dipole correction) then relaxed it for up to 12 steps, towards 0.12 eV/Å. Atoms tagged 0 stayed where the potentials put them, and those tagged 2 moved as one body. The undoped stacks' and crystalline oxides' values were calculated beforehand in the DFT code, with the same PAW files. A threshold shift is the vacuum step of a blank, which is the same stack with a layer of HfO₂, less this stack's.", "check_against_measurements": "This method missed its check: for six elements, differences between mean shifts were 0.32 V off, where 0.25 was allowed and predicting no change gives 0.44. That supports a large change's direction, and not its size. The other quantities are unchecked. Measured with Al alone, in other stacks: +40 mV for each 10¹⁴/cm² (Suarez-Segovia et al., IEEE Electron Device Letters), and +0.12 V for 0.56 nm of its oxide (Zheng et al., IEEE Transactions on Electron Devices, 2022). Measured with Sr alone, in other stacks: the most negative of five caps of unknown dose (Kirsch et al., Applied Physics Letters, 2008), whose shifts were 0.25 to 0.6 V in size (Sivasubramani et al., VLSI Symposium 2007).", "limits": "There is no silicon channel, gate metal or fixed charge, and the layer was put at the interface by hand. The potentials have no explicit long-range electrostatics. PET-MAD's energies favour large dipoles more than r²SCAN's do, so it probably exaggerates differences between layers. The slab's free faces can set its gap. The melt's height is fixed by an assumed volume for each oxide, which the added thickness mostly repeats.", "note": "This is one small glass. Its step scatters from glass to glass by 0.6 to 1.2 V, depending on the layer, so only the mean of many is a prediction. A state's shares are as the DFT code divides it among the atoms, and another division would give other shares.", "zero_of_the_shifts": "The blank only adds HfO₂ to HfO₂, which should shift nothing, yet its vacuum step lies 0.26 ± 0.05 V from that of the stack with no layer, for an unknown cause. So the zero of these shifts is unsure by about that much, and those from the blank were mostly more negative than the measured ones. This layer's mean shift is negative from the blank and positive from the stack with no layer, so the calculation doesn't show which way it moves a threshold.", "threshold_shift_of_all_cells_V": {"mean": -0.218, "standard_error": 0.081, "cells": 128, "mean_from_the_stack_with_no_layer": 0.046}, "r2SCAN": {"vacuum_step_hafnia_less_silica_eV": -1.115, "slab_gap_eV": 4.284, "highest_filled_state_shares": {"Si": 0.04, "O": 0.91, "Hf": 0.01, "Al": 0.0, "Sr": 0.03}, "lowest_empty_state_shares": {"Si": 0.0, "O": 0.42, "Hf": 0.57, "Al": 0.01, "Sr": 0.0}, "threshold_shift_V": -0.364, "largest_force_left_eV_per_angstrom": 0.074, "dopants": {"Al": {"effective_coordination_number": 3.94, "oxygen_bond_angstrom": 1.77, "share_of_its_oxygens_on_Si": 0.35, "share_of_its_oxygens_on_Hf": 0.6}, "Sr": {"effective_coordination_number": 4.51, "oxygen_bond_angstrom": 2.478, "share_of_its_oxygens_on_Si": 0.62, "share_of_its_oxygens_on_Hf": 0.38}}, "Si_O_Si_bridges": 42, "oxygens_on_one_Si": 12, "O_O_bonds": 0}, "structure_from_the_learned_potentials": {"cell_angstrom": [10.5, 10.5, 29.0], "elements": "Si O Si O O O O O O Si O O Si O O O Si O O O Si O O O Si O O O O O Si O Si Si Si Si Si Si O O O O O Si Si O O O Si O O Si O Si Si O O Si O Si O O O O Si O O O O O Si O O Hf O O O O O O O O Hf Hf O Hf O O Hf O O O O O O O O O Hf Hf Hf Hf Hf Hf Hf O Hf O O O O O Hf Hf Hf Hf O O O Hf O O O Hf O O O Hf O O O O O Hf Hf O O O O Hf O Hf O O Al O Al O O O O Al Sr O O Sr O O O Al Al Al O", "tags": "0010100110000100011111110000010100001110001101101101011001100100011011102112212211121121212121122212121112211112112122112222112222121221121212211111111111111111111", "positions_angstrom": [[4.132, 8.754, 6.1], [2.688, 8.373, 5.399], [0.183, 0.708, 14.83], [7.721, 10.191, 6.462], [7.504, 7.824, 12.478], [3.812, 10.216, 6.708], [1.936, 1.716, 6.219], [4.101, 2.913, 10.34], [5.918, 0.359, 12.921], [5.612, 3.394, 6.812], [0.353, 2.418, 8.309], [10.269, 0.332, 6.815], [8.254, 7.881, 8.636], [9.41, 3.029, 10.45], [8.756, 3.938, 8.071], [3.432, 5.638, 8.519], [9.342, 2.672, 8.902], [1.968, 1.41, 10.956], [1.976, 8.16, 12.063], [6.888, 2.999, 10.69], [3.498, 7.8, 11.609], [5.417, 5.015, 10.83], [9.061, 0.362, 14.877], [1.494, 6.33, 10.334], [0.407, 1.832, 6.77], [3.043, 1.366, 8.488], [9.001, 9.326, 8.619], [4.945, 4.82, 6.389], [0.233, 7.231, 5.72], [6.752, 1.169, 16.185], [9.237, 6.753, 6.159], [3.558, 7.825, 9.983], [8.638, 3.799, 6.444], [2.546, 6.866, 9.144], [3.883, 5.871, 6.964], [1.753, 7.31, 6.246], [0.953, 6.885, 11.841], [8.04, 0.157, 16.197], [4.382, 0.394, 10.574], [9.83, 2.774, 5.943], [2.514, 5.866, 6.068], [5.71, 3.415, 8.417], [0.97, 6.07, 13.241], [1.937, 1.416, 12.596], [7.04, 8.724, 6.242], [7.413, 9.179, 16.179], [1.94, 2.876, 13.204], [8.46, 1.379, 8.424], [5.535, 3.595, 10.024], [4.57, 8.845, 12.183], [4.424, 7.41, 6.988], [8.381, 6.849, 11.51], [5.634, 8.903, 5.438], [4.903, 5.137, 12.378], [8.237, 3.569, 11.498], [9.16, 6.843, 7.782], [8.917, 5.226, 5.731], [3.328, 1.531, 10.053], [7.867, 7.277, 10.038], [3.354, 1.25, 6.92], [6.888, 8.104, 7.764], [9.922, 7.355, 11.602], [7.098, 3.296, 6.147], [4.581, 2.198, 6.408], [8.854, 0.055, 7.574], [4.473, 3.785, 13.088], [5.098, 7.93, 14.8], [1.863, 7.658, 7.866], [8.288, 5.22, 11.645], [3.856, 6.374, 12.294], [4.602, 10.477, 12.12], [8.114, 7.74, 5.496], [9.214, 1.549, 23.547], [9.661, 3.6, 16.222], [7.932, 5.005, 19.917], [6.405, 1.546, 23.597], [9.215, 5.051, 23.545], [6.197, 0.1, 18.933], [1.475, 3.298, 21.786], [3.97, 8.547, 23.548], [9.957, 8.952, 18.795], [5.806, 5.354, 16.35], [0.924, 8.671, 17.226], [0.009, 10.296, 23.174], [8.156, 6.615, 17.776], [4.029, 3.441, 19.465], [3.965, 1.554, 23.543], [3.317, 1.545, 19.94], [7.842, 1.548, 22.074], [2.163, 7.499, 15.828], [4.006, 6.797, 21.588], [9.966, 8.148, 16.075], [9.221, 8.549, 23.548], [5.248, 5.304, 19.454], [0.843, 6.955, 18.356], [3.962, 5.051, 23.549], [6.404, 5.047, 23.598], [4.0, 3.304, 21.588], [6.761, 4.978, 18.177], [5.259, 6.798, 23.174], [4.094, 6.744, 16.134], [2.594, 5.049, 22.072], [9.25, 3.416, 19.489], [9.428, 7.012, 19.4], [3.838, 6.773, 19.344], [6.725, 3.298, 21.785], [0.012, 6.798, 23.17], [0.384, 2.168, 15.531], [4.258, 0.829, 17.433], [10.416, 5.108, 19.634], [0.194, 3.102, 18.062], [9.251, 3.297, 21.591], [1.364, 4.928, 18.208], [2.295, 1.522, 16.948], [7.842, 5.048, 22.074], [3.92, 10.25, 19.258], [9.254, 10.296, 21.59], [1.155, 5.048, 23.595], [7.651, 6.794, 14.972], [8.338, 10.215, 19.337], [1.155, 1.547, 23.601], [6.411, 8.549, 23.6], [6.728, 10.297, 21.782], [5.254, 3.298, 23.172], [8.167, 4.059, 15.123], [7.866, 8.372, 20.008], [6.73, 6.799, 21.787], [5.262, 10.296, 23.172], [1.478, 10.298, 21.786], [4.005, 10.295, 21.591], [3.158, 5.79, 17.702], [9.255, 6.799, 21.588], [8.862, 0.498, 17.528], [2.597, 8.549, 22.074], [2.591, 1.548, 22.075], [2.703, 3.228, 17.97], [2.678, 5.008, 19.962], [1.481, 6.8, 21.78], [3.31, 2.137, 15.398], [0.005, 3.297, 23.174], [8.306, 1.637, 19.978], [7.846, 8.548, 22.075], [1.161, 8.546, 23.597], [3.043, 8.546, 19.966], [5.929, 1.404, 17.743], [6.068, 5.689, 13.432], [8.331, 7.672, 16.303], [5.726, 3.036, 18.399], [2.174, 10.237, 18.093], [1.18, 10.382, 15.8], [0.492, 5.104, 16.174], [6.456, 7.445, 13.81], [4.816, 10.418, 15.123], [8.225, 3.635, 17.731], [8.409, 2.71, 12.794], [8.242, 0.473, 12.402], [3.02, 5.143, 14.999], [3.284, 0.51, 12.99], [0.59, 0.645, 13.24], [1.48, 6.06, 14.922], [6.919, 5.181, 14.952], [3.193, 3.51, 14.253], [4.566, 7.874, 17.808]]}, "structure_after_r2SCAN": {"cell_angstrom": [10.5, 10.5, 29.0], "elements": "Si O Si O O O O O O Si O O Si O O O Si O O O Si O O O Si O O O O O Si O Si Si Si Si Si Si O O O O O Si Si O O O Si O O Si O Si Si O O Si O Si O O O O Si O O O O O Si O O Hf O O O O O O O O Hf Hf O Hf O O Hf O O O O O O O O O Hf Hf Hf Hf Hf Hf Hf O Hf O O O O O Hf Hf Hf Hf O O O Hf O O O Hf O O O Hf O O O O O Hf Hf O O O O Hf O Hf O O Al O Al O O O O Al Sr O O Sr O O O Al Al Al O", "tags": "0010100110000100011111110000010100001110001101101101011001100100011011102112212211121121212121122212121112211112112122112222112222121221121212211111111111111111111", "positions_angstrom": [[4.132, 8.754, 6.1], [2.688, 8.373, 5.399], [0.352, 0.69, 14.755], [7.721, 10.191, 6.462], [7.604, 7.882, 12.425], [3.812, 10.216, 6.708], [1.936, 1.716, 6.219], [4.178, 2.883, 10.366], [6.074, 0.31, 12.799], [5.612, 3.394, 6.812], [0.353, 2.418, 8.309], [10.269, 0.332, 6.815], [8.254, 7.881, 8.636], [9.458, 3.021, 10.449], [8.756, 3.938, 8.071], [3.432, 5.638, 8.519], [9.342, 2.672, 8.902], [2.063, 1.36, 10.913], [2.041, 8.161, 12.056], [6.955, 3.039, 10.666], [3.555, 7.793, 11.582], [5.47, 5.046, 10.783], [9.239, 0.317, 14.774], [1.519, 6.324, 10.333], [0.407, 1.832, 6.77], [3.043, 1.366, 8.488], [9.001, 9.326, 8.619], [4.945, 4.82, 6.389], [0.233, 7.231, 5.72], [6.942, 1.138, 16.062], [9.237, 6.753, 6.159], [3.574, 7.825, 9.958], [8.638, 3.799, 6.444], [2.546, 6.866, 9.144], [3.883, 5.871, 6.964], [1.753, 7.31, 6.246], [1.017, 6.888, 11.838], [8.232, 0.132, 16.098], [4.494, 0.358, 10.474], [9.83, 2.774, 5.943], [2.514, 5.866, 6.068], [5.71, 3.415, 8.417], [1.062, 6.059, 13.222], [2.09, 1.418, 12.54], [7.04, 8.724, 6.242], [7.639, 9.145, 16.127], [2.101, 2.892, 13.114], [8.46, 1.379, 8.424], [5.584, 3.606, 10.02], [4.65, 8.828, 12.119], [4.424, 7.41, 6.988], [8.461, 6.856, 11.496], [5.634, 8.903, 5.438], [5.001, 5.168, 12.344], [8.296, 3.576, 11.5], [9.16, 6.843, 7.782], [8.917, 5.226, 5.731], [3.42, 1.508, 10.027], [7.908, 7.244, 10.029], [3.354, 1.25, 6.92], [6.888, 8.104, 7.764], [9.993, 7.371, 11.597], [7.098, 3.296, 6.147], [4.581, 2.198, 6.408], [8.854, 0.055, 7.574], [4.647, 3.79, 13.049], [5.261, 8.006, 14.749], [1.863, 7.658, 7.866], [8.371, 5.227, 11.655], [3.91, 6.367, 12.267], [4.741, 10.45, 12.018], [8.114, 7.74, 5.496], [9.518, 1.533, 23.441], [9.877, 3.627, 16.117], [8.201, 4.974, 19.805], [6.709, 1.53, 23.491], [9.518, 5.035, 23.438], [6.416, 0.091, 18.816], [1.779, 3.282, 21.679], [4.274, 8.531, 23.442], [10.186, 8.946, 18.671], [6.017, 5.355, 16.263], [1.14, 8.669, 17.125], [0.313, 10.28, 23.067], [8.422, 6.578, 17.655], [4.304, 3.435, 19.366], [4.269, 1.538, 23.437], [3.554, 1.54, 19.832], [8.146, 1.532, 21.968], [2.388, 7.516, 15.739], [4.31, 6.781, 21.482], [10.202, 8.113, 15.956], [9.524, 8.533, 23.441], [5.511, 5.291, 19.321], [1.078, 6.951, 18.265], [4.266, 5.035, 23.442], [6.708, 5.031, 23.492], [4.304, 3.288, 21.482], [7.026, 4.952, 18.065], [5.563, 6.782, 23.068], [4.314, 6.752, 16.053], [2.897, 5.033, 21.966], [9.527, 3.379, 19.377], [9.688, 6.988, 19.287], [4.106, 6.769, 19.246], [7.029, 3.282, 21.678], [0.316, 6.782, 23.063], [0.522, 2.168, 15.404], [4.46, 0.854, 17.335], [10.675, 5.077, 19.516], [0.482, 3.045, 17.945], [9.555, 3.281, 21.484], [1.622, 4.916, 18.11], [2.464, 1.551, 16.913], [8.146, 5.032, 21.967], [4.161, 10.24, 19.145], [9.558, 10.28, 21.484], [1.459, 5.032, 23.489], [7.821, 6.809, 14.871], [8.559, 10.198, 19.217], [1.458, 1.531, 23.495], [6.715, 8.533, 23.493], [7.032, 10.281, 21.676], [5.558, 3.282, 23.065], [8.388, 4.125, 15.042], [8.137, 8.348, 19.902], [7.034, 6.783, 21.681], [5.566, 10.28, 23.066], [1.782, 10.282, 21.679], [4.308, 10.279, 21.485], [3.38, 5.825, 17.608], [9.558, 6.783, 21.481], [9.067, 0.5, 17.415], [2.901, 8.533, 21.968], [2.895, 1.532, 21.968], [2.988, 3.26, 17.873], [2.956, 4.999, 19.86], [1.785, 6.784, 21.674], [3.431, 2.146, 15.322], [0.309, 3.281, 23.068], [8.578, 1.61, 19.872], [8.15, 8.532, 21.969], [1.465, 8.53, 23.491], [3.306, 8.541, 19.865], [6.144, 1.389, 17.627], [6.17, 5.748, 13.379], [8.568, 7.647, 16.195], [5.989, 3.014, 18.294], [2.395, 10.238, 17.998], [1.354, 10.388, 15.732], [0.721, 5.113, 16.112], [6.597, 7.495, 13.768], [4.931, 10.478, 15.008], [8.492, 3.605, 17.636], [8.44, 2.703, 12.786], [8.393, 0.462, 12.322], [3.199, 5.152, 14.918], [3.458, 0.535, 12.909], [0.764, 0.631, 13.174], [1.67, 6.086, 14.866], [7.101, 5.197, 14.842], [3.343, 3.516, 14.181], [4.817, 7.879, 17.718]]}, "run_times": ["melt and quench of 2 cells with the learned potential PET-MAD, 64 runs (163 atoms): 3,071 to 5,896 s each on 4 vCPUs (AMD EPYC, Intel Xeon).", "r²SCAN relaxation, 128 runs (163 atoms): 116 to 960 s each on 16 vCPUs (AMD EPYC, Intel Xeon).", "HSE06 single point, 4 runs (163 atoms): 497 to 855 s each on 16 vCPUs (AMD EPYC, Intel Xeon)."]}